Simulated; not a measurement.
{"formula": "ZrAsO4", "space_group": "Cm", "property": "Raman spectrum", "method": {"name": "harmonic modes at Γ, from force constants, Born charges and Raman tensors by perturbation theory in r²SCAN, with Placzek's formula for a powder's areas at 532 nm and 300 K, off resonance", "program": "The DFT code, with our own scripts for the modes, their symmetries and their areas", "known_error": "In our tests on 40 insulators, half of 110 measured Raman lines were met within 1.4%, and nine in ten within 7%; the line of largest area was the one that is measured strongest in 8 of 10 crystals (whose spectra we took from memory), and no efficiency was set against a measured one."}, "notes": ["Strongest means of largest area. Widths aren't calculated, and a narrow line may stand taller.", "Only a few kinds of bond are examined in naming a mode's motion, so it may also stretch others.", "Stability away from Γ wasn't calculated.", "The remaining notes are on the crystal's structure and ground state.", "The gap in r²SCAN is typically 20 to 30% too narrow, by our tests."], "caution": "Some of these results are doubtful; see the notes after them.", "values": {"lines_allowed_by_symmetry": 33, "strongest_line_cm-1": 222, "strongest_line_percent_of_area": 11, "strongest_line_efficiency_1e-9_per_cm_per_sr": 74, "total_efficiency_1e-9_per_cm_per_sr": 650, "lines": [{"frequency_cm-1": 53, "symmetry": "A″", "area_percent_of_strongest": 15, "kinetic_energy_and_motion": "O 95%"}, {"frequency_cm-1": 111, "symmetry": "A″", "area_percent_of_strongest": 12, "kinetic_energy_and_motion": "O 51%, As 42%"}, {"frequency_cm-1": 140, "symmetry": "A′", "area_percent_of_strongest": 25, "kinetic_energy_and_motion": "O 46%, As 44%"}, {"frequency_cm-1": 150, "symmetry": "A′", "area_percent_of_strongest": 15, "kinetic_energy_and_motion": "Zr 49%, As 28%, O 23%"}, {"frequency_cm-1": 151, "symmetry": "A″", "area_percent_of_strongest": 6, "kinetic_energy_and_motion": "O 66%, As 25%"}, {"frequency_cm-1": 158, "symmetry": "A′", "area_percent_of_strongest": 35, "kinetic_energy_and_motion": "O 59%, Zr 34%"}, {"frequency_cm-1": 183, "symmetry": "A″", "area_percent_of_strongest": 34, "kinetic_energy_and_motion": "O 90%"}, {"frequency_cm-1": 206, "symmetry": "A″", "area_percent_of_strongest": 10, "kinetic_energy_and_motion": "O 57%, Zr 39%"}, {"frequency_cm-1": 208, "symmetry": "A′", "area_percent_of_strongest": 7, "kinetic_energy_and_motion": "O 76%, Zr 17%"}, {"frequency_cm-1": 222, "symmetry": "A′", "area_percent_of_strongest": 100, "kinetic_energy_and_motion": "O 66%, As 22%"}, {"frequency_cm-1": 247, "symmetry": "A′", "area_percent_of_strongest": 9, "kinetic_energy_and_motion": "Zr 48%, As 26%, O 26%"}, {"frequency_cm-1": 248, "symmetry": "A″", "area_percent_of_strongest": 5, "kinetic_energy_and_motion": "Zr 44%, O 32%, As 24%"}, {"frequency_cm-1": 276, "symmetry": "A′", "area_percent_of_strongest": 15, "kinetic_energy_and_motion": "O 64%, As 19%, Zr 17%"}, {"frequency_cm-1": 278, "symmetry": "A″", "area_percent_of_strongest": 15, "kinetic_energy_and_motion": "O 59%, Zr 32%"}, {"frequency_cm-1": 302, "symmetry": "A′", "area_percent_of_strongest": 20, "kinetic_energy_and_motion": "Zr 48%, As 38%"}, {"frequency_cm-1": 307, "symmetry": "A″", "area_percent_of_strongest": 12, "kinetic_energy_and_motion": "O 86%"}, {"frequency_cm-1": 326, "symmetry": "A′", "area_percent_of_strongest": 12, "kinetic_energy_and_motion": "O 77%"}, {"frequency_cm-1": 342, "symmetry": "A″", "area_percent_of_strongest": 14, "kinetic_energy_and_motion": "O 79%, As 15%"}, {"frequency_cm-1": 364, "symmetry": "A′", "area_percent_of_strongest": 36, "kinetic_energy_and_motion": "O 52%, Zr 43%"}, {"frequency_cm-1": 373, "symmetry": "A″", "area_percent_of_strongest": 10, "kinetic_energy_and_motion": "O 89%"}, {"frequency_cm-1": 399, "symmetry": "A′", "area_percent_of_strongest": 21, "kinetic_energy_and_motion": "O 73%, As 20%; bends AsO₃ groups"}, {"frequency_cm-1": 428, "symmetry": "A′", "area_percent_of_strongest": 34, "kinetic_energy_and_motion": "O 64%, As 25%; bends AsO₄ groups"}, {"frequency_cm-1": 451, "symmetry": "A″", "area_percent_of_strongest": 13, "kinetic_energy_and_motion": "O 92%; turns AsO₃ groups"}, {"frequency_cm-1": 462, "symmetry": "A′", "area_percent_of_strongest": 8, "kinetic_energy_and_motion": "O 69%, As 26%; bends AsO₄ groups"}, {"frequency_cm-1": 540, "symmetry": "A′", "area_percent_of_strongest": 11, "kinetic_energy_and_motion": "O 87%; bends AsO₃ groups"}, {"frequency_cm-1": 590, "symmetry": "A″", "area_percent_of_strongest": 6, "kinetic_energy_and_motion": "O 90%; stretches As–O antisymmetrically"}, {"frequency_cm-1": 701, "symmetry": "A′", "area_percent_of_strongest": 61, "kinetic_energy_and_motion": "O 94%; stretches As–O antisymmetrically"}, {"frequency_cm-1": 712, "symmetry": "A′", "area_percent_of_strongest": 25, "kinetic_energy_and_motion": "O 93%; stretches Zr–O"}, {"frequency_cm-1": 778, "symmetry": "A″", "area_percent_of_strongest": 23, "kinetic_energy_and_motion": "O 87%; stretches As–O antisymmetrically"}, {"frequency_cm-1": 847, "symmetry": "A′", "area_percent_of_strongest": 72, "kinetic_energy_and_motion": "O 85%, As 15%; stretches As–O antisymmetrically"}, {"frequency_cm-1": 873, "symmetry": "A′", "area_percent_of_strongest": 47, "kinetic_energy_and_motion": "O 87%; stretches As–O"}, {"frequency_cm-1": 912, "symmetry": "A′", "area_percent_of_strongest": 99, "kinetic_energy_and_motion": "O 95%; stretches As–O"}, {"frequency_cm-1": 926, "symmetry": "A′", "area_percent_of_strongest": 43, "kinetic_energy_and_motion": "O 94%; stretches As–O"}], "optical_modes_by_where_symmetry_allows_them": {"Raman and infrared": "20A′ + 13A″"}, "mean_electronic_permittivity": 3.69}, "structure": {"cell": {"a": 8.721, "b": 6.669, "c": 6.525, "beta": 109.68}, "sites": [["Zr", "2a", 0, 0, 0], ["Zr", "2a", 0.4659, 0, 0.1937], ["As", "2a", 0.5447, 0, 0.7677], ["As", "2a", 0.9133, 0, 0.4271], ["O", "2a", 0.0278, 0, 0.689], ["O", "2a", 0.238, 0, 0.1572], ["O", "2a", 0.7157, 0, 0.3925], ["O", "2a", 0.7508, 0, 0.8863], ["O", "4b", 0.4712, 0.3129, 0.2909], ["O", "4b", 0.4924, 0.1815, 0.9395]], "relaxed_in": "r²SCAN", "starting_structure": "a calculated one from the Open Quantum Materials Database"}, "ground_state": {"method": "r²SCAN", "program": "dft", "energy_above_hull_meV_per_atom": 45, "magnetic_order": "none"}, "notes_on_the_results": {"notes": ["The line at 912 cm⁻¹ is 99% as strong as the strongest, so a small error could make them change places.", "In the vibration at 222 cm⁻¹, with the largest move of an atom taken as 0.1 Å, the first-order changes of length include 0.00 to +0.05 Å for Zr–O (1.92 to 2.18 Å long, and changing most at 2.13).", "For the three strongest lines, the sites with at least 15% of the kinetic energy are: O2 (28%) and O1 (20%) in the A′ line at 222 cm⁻¹; O1 (37%), O4 (20%) and O5 (19%) in the A′ line at 912 cm⁻¹; O3 (39%) and O5 (38%) in the A′ line at 847 cm⁻¹. An element's sites are numbered in the structure's order.", "Polar modes are given at their transverse frequencies, with only the Raman area that is scattered within about 15 cm⁻¹ of those. Their longitudinal and oblique waves scatter at other frequencies, up to 990 cm⁻¹, and are left out of the lines, the total and the shares."]}, "run_times": {"this_property": ["r²SCAN DFPT Γ-point phonons, permittivity and Born charges with their ground state (12 atoms, 48 k-points, further k-points of its own for the field's response): 27 s on 16 vCPUs (AMD EPYC).", "r²SCAN DFPT Raman tensors and χ⁽²⁾ with their ground state (12 atoms, 3×3×3 k-mesh, 48-point k-mesh for the density and further k-points of its own for the field's response): 1.8 min on 16 vCPUs (Intel Xeon).", "Together these used 36 vCPU-minutes."]}}